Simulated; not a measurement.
{"property": "hyperfine couplings of a paramagnetic defect, as ESR and ENDOR would see them", "host": "α-Al₂O₃", "formula": "Al2O3", "defect": "Ga on a site of Al", "symbol": "Ga_Al", "charge": 1, "spin_S": "1/2", "method": "Every coupling is calculated by DFT, and not measured, in the plane-wave PAW program VASP 6.6.1 (a patched build), with the tensors as in Szász, Hornos, Marsman and Gali (Phys. Rev. B 88, 075202). Each is under its method's name: the screened hybrid HSE06; DD-PBE0, an unscreened hybrid with a share of 1/ε∞ = 0.322 of exact exchange (with ε∞ from r²SCAN in our DFT code); the meta-GGA r²SCAN; or the GGA PBEsol. With less exact exchange a trapped carrier tends to spread further. The cell has 190 sites, on r²SCAN's lattice from our DFT code, with the Γ point alone, a cutoff of 405 eV and the PAW files Al_GW, Ga_d_GW and O. The starting structure and the spin came from an earlier search over sites, shapes and spins, in r²SCAN and HSE06 in our DFT code. HSE06 relaxed it at that spin, aiming at forces under 0.05 eV/Å. Each method was then made self-consistent at that one structure and spin, from HSE06's orbitals. The contact term includes VASP's perturbative term for the core's polarisation at O, which VASP finds with a GGA's potential in every method. It leaves out the frozen core's polarisation at Al and Ga. The calculation is scalar-relativistic, with no spin–orbit coupling, and so has no g shift and no orbital term. It has no vibrations either. Nuclear spins, moments and abundances are from EasySpin's table, after Stone (IAEA INDC(NDS)-0658 and 0650).", "lab_check": "For nuclei other than transition-metal guests' own, the method passed its check against 73 measured couplings of 45 centres: HSE06's median error in a coupling's size was 7%, with 65 within 30%. DD-PBE0's was 7%, r²SCAN's 10% and PBEsol's 19%. HSE06's median error in 16 measured quadrupole couplings' sizes was 8%, and 58 of 71 centres had the point group of their source's model. Signs weren't checked, and many of the measured values were read from abstracts or from others' tables. Another 8 measured centres have no finished calculation.", "known_error": "In tests in HSE06 on a few centres, the largest coupling of the atom with the most spin changed by up to 7% in a cell twice as large (5 centres, in SiC, AlN, Si₃N₄ and HfO₂), by up to 3% with a higher cutoff and finer grids (9 centres), and by under 1% when relaxed further (10). In the first two of those tests, weaker couplings changed by up to 11% and 6%. All of those were at the Γ point. For five more centres in smaller cells of InGaZnO₄, In₂O₃ and ZnO, three of them at a mean-value point, the higher cutoff and finer grids changed none by over 4%. In narrower gaps the spin reaches further, and the errors are larger: for Se⁺ in Si, in PBEsol, 512 sites on a mesh changed the nearest Si's coupling by about 20%, and a weaker one by over a factor of two. Each PAW file was tested on a few small radicals or free ions, against all-electron X2C in PySCF in the same functional, with the coupling's operator by our own code. Each isotope below has VASP's error in a for the worst test with s-like spin, and for the worst with pure p or d spin, whose a comes from polarisation alone, where there was such a test. Those errors are percentages of the all-electron HSE06 value, and a positive one lies on the side away from zero. With p or d spin, much of r²SCAN's and PBEsol's difference from HSE06 in a is this error in the core's treatment, so b and the atoms' spins compare the functionals more fairly. The field gradients weren't tested in that way. Quadrupole couplings of B, Zn, Ga, Ge and In may be somewhat off. Searching 61 defects again, with three times the random moves, found a lower state at 7 of their 183 stable charges (4%).", "definitions": "Couplings are for H = S·A·I, with the state's whole spin S, and include the sign of the isotope's magnetic moment. The isotropic part a is the contact term. The axial part b is half of the dipolar principal value of largest size, so an axial tensor has a + 2b along its axis and a − b across it. At g = 2, 28.0 MHz splits a line by 1 mT. Vzz is the electric field gradient's principal value of largest size, and η is |Vxx − Vyy|/|Vzz|. In the methods other than HSE06, b and Vzz are from the principal values whose axes lie nearest to HSE06's. An atom's spin is the net spin, in electrons, of all the space that is nearer to it than to any other atom, so a vacancy's is shared among its neighbours. The parts by angular momentum are those within its PAW sphere, which misses much of a diffuse orbital and can take in some of a neighbour's. Places are in Å from the defect's middle. They and the axes are in the Cartesian frame of the primitive cell below. A small v is a vacancy.", "notes": ["The quadrupole coupling of Al may be somewhat too small, through its PAW file."], "structure_in_HSE06": {"in_words": "One Ga lies on a 6-fold site of Al, with 5 O at 1.83 to 2.04 Å.", "atoms_as_element_x_y_z_spin": ["Ga 0.00 0.00 0.00 0.00", "O -0.75 -1.50 -0.75 0.00", "O 1.73 0.21 -0.69 0.01", "O -0.88 1.51 -0.69 0.02", "O 0.76 -1.16 1.47 0.01", "O -1.39 0.13 1.48 0.02", "O 0.90 1.49 1.65 0.59", "O 1.52 2.79 3.56 0.29"]}, "spin_on_all_atoms_by_element": {"HSE06": {"Al": -0.02, "Ga": 0.0, "O": 1.02}, "DD-PBE0": {"Al": -0.03, "Ga": 0.0, "O": 1.02}, "r²SCAN": {"Al": -0.02, "Ga": 0.0, "O": 1.02}, "PBEsol": {"Al": -0.01, "Ga": 0.0, "O": 1.0}}, "isotopes": {"⁶⁹Ga": {"I": "3/2", "γ/2π_MHz/T": 10.248, "Q_barn": 0.171, "natural_abundance_percent": 60.108, "tests_on_radicals": {"with s-like spin": {"all_electron_a_in_HSE06_MHz": 1783, "VASP's_error_percent": {"HSE06": -1, "r²SCAN": -3, "PBEsol": 0}}, "with pure p spin": {"all_electron_a_in_HSE06_MHz": -310, "VASP's_error_percent": {"HSE06": 22, "r²SCAN": 31, "PBEsol": 5}}, "VASP's_error_in_b_in_HSE06_percent": -2}}, "¹⁷O": {"I": "5/2", "γ/2π_MHz/T": -5.774, "Q_barn": -0.0256, "natural_abundance_percent": 0.038, "tests_on_radicals": {"with s-like spin": {"all_electron_a_in_HSE06_MHz": -275, "VASP's_error_percent": {"HSE06": 3, "r²SCAN": 15, "PBEsol": 6}}, "with pure p spin": {"all_electron_a_in_HSE06_MHz": -58.8, "VASP's_error_percent": {"HSE06": 5, "r²SCAN": 69, "PBEsol": 19}}, "VASP's_error_in_b_in_HSE06_percent": 2}}, "²⁷Al": {"I": "5/2", "γ/2π_MHz/T": 11.103, "Q_barn": 0.1466, "natural_abundance_percent": 100.0, "tests_on_radicals": {"with s-like spin": {"all_electron_a_in_HSE06_MHz": 640, "VASP's_error_percent": {"HSE06": -1, "r²SCAN": -5, "PBEsol": 0}}, "with pure p spin": {"all_electron_a_in_HSE06_MHz": -118, "VASP's_error_percent": {"HSE06": 4, "r²SCAN": 11, "PBEsol": -4}}, "VASP's_error_in_b_in_HSE06_percent": 0}}}, "about_the_shells": "No symmetry was imposed on the runs. The approximate point group has those of the crystal's operations that keep the nearby atoms within 0.07 Å (0.2 Å in a flexible network, if its bonds match), and the main spins and their couplings within 15%, in HSE06 or on a mesh if one was run. Spins and tensors are averaged over it, since the supercell and its k-point often have less symmetry than the defect. Where they split like nuclei by more than that, the group found is too low. A shell is the nuclei of one element that lie about as far from the defect's middle and whose principal values match within about 5% of the largest, by symmetry or by chance. Its values are their mean, and its place, neighbours and axis are those of one of them. Only the defect's own atoms, those with the most spin and the most strongly coupled are given, and none that lies nearly as close to the defect's image in the next cell. The values are for one frozen structure, whose spin can be gathered on fewer atoms than ESR finds. A real centre that hops or tunnels between like distortions shows their average, and one on another of the host's sites may differ.", "approximate_point_group": "C1", "shells": [{"nucleus": "⁶⁹Ga", "count": 1, "role": "the defect's own", "place_Å": "0.00 0.00 0.00", "from_the_nearest_atom_with_the_most_spin_Å": 2.4, "neighbours": "5 O at 1.83 to 2.04 Å", "spin_on_each_atom": {"HSE06": 0.0, "DD-PBE0": 0.0, "r²SCAN": 0.0, "PBEsol": 0.003}, "spin_in_its_sphere_in_HSE06": {"s": -0.003, "p": -0.004, "d": 0.006}, "isotropic_a_MHz": {"HSE06": -55.4, "DD-PBE0": -59.3, "r²SCAN": -50.4, "PBEsol": -27.7}, "axial_b_MHz": {"HSE06": 1.47, "DD-PBE0": 1.57, "r²SCAN": 1.29, "PBEsol": 1.57}, "principal_values_in_HSE06_MHz": [-57.1, -56.6, -52.4], "axis_of_b_in_HSE06": "0.41 0.63 0.66", "quadrupole_coupling_eQVzz/h_MHz": {"HSE06": 24.0, "DD-PBE0": 24.5, "r²SCAN": 23.0, "PBEsol": 22.0}, "η_in_HSE06": 0.17}, {"nucleus": "¹⁷O", "count": 1, "role": "the one with the most spin in HSE06", "place_Å": "0.90 1.49 1.65", "neighbours": "3 Al at 1.85 to 2.03 Å", "spin_on_each_atom": {"HSE06": 0.593, "DD-PBE0": 0.641, "r²SCAN": 0.501, "PBEsol": 0.412}, "spin_in_its_sphere_in_HSE06": {"s": 0.01, "p": 0.497}, "isotropic_a_MHz": {"HSE06": -48.8, "DD-PBE0": -55.6, "r²SCAN": -71.0, "PBEsol": -24.2}, "core's_part_of_a_in_HSE06_MHz": 79.6, "axial_b_MHz": {"HSE06": -94.6, "DD-PBE0": -102, "r²SCAN": -80.4, "PBEsol": -64.2}, "principal_values_in_HSE06_MHz": [-238, 45.9, 45.6], "axis_of_b_in_HSE06": "0.54 0.29 0.79", "quadrupole_coupling_eQVzz/h_MHz": {"HSE06": -10.3, "DD-PBE0": -11.3, "r²SCAN": -8.36, "PBEsol": -6.46}, "η_in_HSE06": 0.25}, {"nucleus": "¹⁷O", "count": 1, "place_Å": "1.52 2.79 3.56", "from_the_nearest_atom_with_the_most_spin_Å": 2.4, "neighbours": "4 Al at 1.89 to 2.08 Å", "spin_on_each_atom": {"HSE06": 0.295, "DD-PBE0": 0.275, "r²SCAN": 0.285, "PBEsol": 0.26}, "spin_in_its_sphere_in_HSE06": {"s": 0.007, "p": 0.256}, "isotropic_a_MHz": {"HSE06": -35.1, "DD-PBE0": -38.8, "r²SCAN": -44.3, "PBEsol": -18.6}, "core's_part_of_a_in_HSE06_MHz": 41.6, "axial_b_MHz": {"HSE06": -49.5, "DD-PBE0": -46.8, "r²SCAN": -47.3, "PBEsol": -41.6}, "principal_values_in_HSE06_MHz": [-134, 14.5, 14.4], "axis_of_b_in_HSE06": "0.16 0.60 0.78", "quadrupole_coupling_eQVzz/h_MHz": {"HSE06": -3.59, "DD-PBE0": -3.25, "r²SCAN": -3.28, "PBEsol": -2.66}, "η_in_HSE06": 0.37}, {"nucleus": "²⁷Al", "count": 1, "place_Å": "-0.03 2.94 2.33", "from_the_nearest_atom_with_the_most_spin_Å": 1.85, "neighbours": "6 O at 1.82 to 2.00 Å", "spin_on_each_atom": {"HSE06": -0.009, "DD-PBE0": -0.01, "r²SCAN": -0.007, "PBEsol": -0.004}, "spin_in_its_sphere_in_HSE06": {"s": -0.003, "p": -0.005, "d": -0.002}, "isotropic_a_MHz": {"HSE06": -26.7, "DD-PBE0": -29.0, "r²SCAN": -21.3, "PBEsol": -16.4}, "axial_b_MHz": {"HSE06": 0.82, "DD-PBE0": 0.94, "r²SCAN": 0.52, "PBEsol": 0.4}, "principal_values_in_HSE06_MHz": [-27.6, -27.4, -25.1], "axis_of_b_in_HSE06": "-0.24 0.77 0.59", "quadrupole_coupling_eQVzz/h_MHz": {"HSE06": -2.89, "DD-PBE0": -2.87, "r²SCAN": -2.95, "PBEsol": -3.26}, "η_in_HSE06": 0.76}, {"nucleus": "²⁷Al", "count": 1, "place_Å": "2.50 1.49 0.58", "from_the_nearest_atom_with_the_most_spin_Å": 1.93, "neighbours": "6 O at 1.84 to 1.96 Å", "spin_on_each_atom": {"HSE06": -0.004, "DD-PBE0": -0.005, "r²SCAN": -0.004, "PBEsol": -0.002}, "spin_in_its_sphere_in_HSE06": {"s": -0.002, "p": -0.003, "d": -0.001}, "isotropic_a_MHz": {"HSE06": -13.1, "DD-PBE0": -13.9, "r²SCAN": -12.4, "PBEsol": -10.0}, "axial_b_MHz": {"HSE06": 0.82, "DD-PBE0": 0.87, "r²SCAN": 0.61, "PBEsol": 0.55}, "principal_values_in_HSE06_MHz": [-14.0, -13.9, -11.4], "axis_of_b_in_HSE06": "0.78 -0.07 -0.63", "quadrupole_coupling_eQVzz/h_MHz": {"HSE06": 3.19, "DD-PBE0": 3.44, "r²SCAN": 2.61, "PBEsol": 2.24}, "η_in_HSE06": 0.88}, {"nucleus": "¹⁷O", "count": 1, "place_Å": "-1.39 0.13 1.48", "from_the_nearest_atom_with_the_most_spin_Å": 2.67, "neighbours": "3 Al at 1.87 to 1.95 Å and 1 Ga at 2.04 Å", "spin_on_each_atom": {"HSE06": 0.022, "DD-PBE0": 0.02, "r²SCAN": 0.026, "PBEsol": 0.028}, "spin_in_its_sphere_in_HSE06": {"p": 0.02}, "isotropic_a_MHz": {"HSE06": -1.61, "DD-PBE0": -2.04, "r²SCAN": -2.55, "PBEsol": -0.83}, "core's_part_of_a_in_HSE06_MHz": 3.27, "axial_b_MHz": {"HSE06": -4.27, "DD-PBE0": -4.07, "r²SCAN": -4.85, "PBEsol": -4.85}, "principal_values_in_HSE06_MHz": [-10.1, 2.72, 2.59], "axis_of_b_in_HSE06": "0.90 0.43 -0.02", "quadrupole_coupling_eQVzz/h_MHz": {"HSE06": 2.5, "DD-PBE0": 2.52, "r²SCAN": 2.33, "PBEsol": 2.22}, "η_in_HSE06": 0.52}, {"nucleus": "²⁷Al", "count": 1, "place_Å": "2.45 4.23 2.74", "from_the_nearest_atom_with_the_most_spin_Å": 3.33, "neighbours": "6 O at 1.85 to 1.97 Å", "spin_on_each_atom": {"HSE06": -0.001, "DD-PBE0": -0.001, "r²SCAN": -0.002, "PBEsol": 0.0}, "spin_in_its_sphere_in_HSE06": {"s": -0.001, "p": -0.001}, "isotropic_a_MHz": {"HSE06": -9.01, "DD-PBE0": -8.75, "r²SCAN": -9.16, "PBEsol": -7.22}, "axial_b_MHz": {"HSE06": 0.65, "DD-PBE0": 0.59, "r²SCAN": 0.63, "PBEsol": 0.64}, "principal_values_in_HSE06_MHz": [-9.84, -9.47, -7.71], "axis_of_b_in_HSE06": "0.53 0.82 -0.20", "quadrupole_coupling_eQVzz/h_MHz": {"HSE06": 2.16, "DD-PBE0": 2.12, "r²SCAN": 1.95, "PBEsol": 1.8}, "η_in_HSE06": 0.94}, {"nucleus": "²⁷Al", "count": 1, "place_Å": "0.02 0.08 2.82", "from_the_nearest_atom_with_the_most_spin_Å": 2.03, "neighbours": "6 O at 1.83 to 2.03 Å", "spin_on_each_atom": {"HSE06": -0.004, "DD-PBE0": -0.005, "r²SCAN": -0.004, "PBEsol": -0.003}, "spin_in_its_sphere_in_HSE06": {"s": -0.001, "p": -0.002, "d": -0.001}, "isotropic_a_MHz": {"HSE06": -7.91, "DD-PBE0": -8.19, "r²SCAN": -7.55, "PBEsol": -6.91}, "axial_b_MHz": {"HSE06": 0.72, "DD-PBE0": 0.78, "r²SCAN": 0.54, "PBEsol": 0.43}, "principal_values_in_HSE06_MHz": [-8.84, -8.43, -6.47], "axis_of_b_in_HSE06": "0.44 0.78 -0.44", "quadrupole_coupling_eQVzz/h_MHz": {"HSE06": 3.73, "DD-PBE0": 3.86, "r²SCAN": 3.4, "PBEsol": 3.32}, "η_in_HSE06": 0.38}], "agreement_between_methods": {"about": "Each is against HSE06. The overlap is 1 − Σ|s − s′|/Σ(|s| + |s′|) over all atoms, and is 1 where their spins are the same. The counts and the mean are over the shells above that have a principal value of 5 MHz or more in HSE06, and the mean is of the changes' sizes, in the principal value whose axis lies nearest to that of HSE06's largest.", "DD-PBE0": {"overlap_of_the_atoms'_spins": 0.95, "shells_with_the_same_sign_of_a": "8 of 8", "same_strongest_shell": true, "mean_change_in_the_largest_principal_value_percent": 5}, "r²SCAN": {"overlap_of_the_atoms'_spins": 0.9, "shells_with_the_same_sign_of_a": "8 of 8", "same_strongest_shell": true, "mean_change_in_the_largest_principal_value_percent": 9}, "PBEsol": {"overlap_of_the_atoms'_spins": 0.79, "shells_with_the_same_sign_of_a": "8 of 8", "same_strongest_shell": true, "mean_change_in_the_largest_principal_value_percent": 26}}, "host_crystal": {"space_group": "R-3c", "primitive_cell_Å": ["-4.7596 0.0000 0.0000", "2.3798 -4.1219 0.0000", "-2.3798 1.3740 4.3321"], "supercell_matrix": [[-2, -3, -1], [0, 2, -1], [3, 0, -1]], "nearest_image_Å": 12.7}, "run_times": ["a rough start in PBEsol or PBEsol+U, an HSE06 relaxation, and the couplings in HSE06 and then in the three other methods, in VASP (190 atoms): 5,558 s on 16 vCPUs (AMD EPYC)."]}